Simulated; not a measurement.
{"subject": "Diffusion of one Na adatom on bare Ge(100), with buckled dimers (p(2×2))", "series": ["Adatoms on bare Ge(100), with buckled dimers (p(2×2)), in which the adatom changes", "Na adatoms on bare faces of compounds and semiconductors, in which the substrate changes"], "substrate": "The cell has Ge₅₆H₁₆ and one adatom, in 11.31 × 11.31 Å at 90°, and is 25.2 Å high. The slab was cut from the bulk crystal, with 7 atomic layers and an H-capped back. The lowest 2 layers and their H are held. Its lattice constants are r²SCAN+rVV10's. The p(2×2) buckling stands in for the real face's closely related c(4×2). The clean slab was relaxed in each semilocal method, also from one random shake, after which it distorted by up to 0.13 Å in PBEsol (which lowers the cell by 0.02 eV). Each method keeps its own lowest structure, and the others' began from r²SCAN+rVV10's.", "method": {"r²SCAN+rVV10": "Plane-wave PAW in the DFT code, with a cutoff of 510 eV (the middle of a smooth one), 2 × 2 k-points shifted off Γ, Gaussian smearing of 0.01 eV extrapolated to zero, and a dipole correction. Spin is collinear, with a free moment. Each site and saddle is converged to 0.03 eV/Å on DFT's own forces, and each saddle's DFT curvature along its path is negative or nearly zero, unless a doubt says otherwise. Forces had an SCF tolerance of 1e-6 eV an atom, which is looser than the default. Each energy had the default, and the program's search for lower electronic states.", "rev-vdW-DF2": "Converged in the same way in the same cell, with a cutoff of 510 eV. Its points began at r²SCAN+rVV10's, and it had no search of its own for other sites or paths.", "PBEsol": "Converged in the same way in the same cell, with a cutoff of 510 eV. Its points began at r²SCAN+rVV10's, and it had no search of its own for other sites or paths.", "HSE06+D3(BJ)": "Single points on r²SCAN+rVV10's structures, at 510 eV, with the search for lower electronic states. D3 has its published weights, under which its coefficients can jump along a path, so the barriers are HSE06's without it. Only each route's highest saddle was repeated.", "search": "The learned potential PET-MAD-S v1.6.0, corrected to this case's 79 r²SCAN+rVV10 points, proposed the structures. From 19 unlike places it found 2 sites and traced 5 paths between sites. Exchange with the surface's atoms isn't covered. Every energy here is DFT's, but which sites a saddle joins, and the stability of each point in other directions, rest on that corrected potential. Routes that stop at a minimum beneath the surface weren't sought.", "left_out": "The energies have no zero-point or thermal part, and no spin–orbit coupling. The cell is neutral, and the surface has no defects but those named."}, "known_errors": ["Against 87 measured barriers on flat faces, mostly of metals, r²SCAN+rVV10's median error is 26% (0.08 eV), more often too high than too low, which misses our mark of 20%. Between cases that share an adatom or a substrate and differ by over 0.1 eV, it has the right order in 169 of 186 pairs, with a mean error of 47% of the mean difference. The measurements have errors too, and those of different laboratories sometimes differ severalfold. Only 9 of them aren't on metals (Ge(001), Si(001), TiO2(110), graphene), and there the median error is 31% (0.09 eV), or 26% in PBEsol.", "Against 26 measured adsorption energies of metal atoms, nearly all on metals, r²SCAN+rVV10's median error is 26% (0.53 eV; always guessing the measured median gives 15%), and it binds too strongly in 21. That misses our mark of 10%.", "A harder search from other starts, begun on another potential, was made for 19 random cases of this sort (4 slower ones, on the less symmetric faces above all, had not ended, and may do worse). It changed 1 of 18 barriers by over 0.03 eV (+0.12 eV), and 3 more had a value in only one of the searches. Rearranged structures are only met by chance, and it met one over 0.1 eV below the usual search's lowest in 4 of those cases. In one its lowest site was 0.1 eV (3%) lower.", "Thicker or wider slabs of this sort weren't tried with an adatom."], "meanings": "An adsorption energy is from the clean slab and the free atom, and is negative where the atom binds. A barrier for hopping is the highest saddle on the lowest route that was found from the adatom's lowest site to a copy of it, less that site's energy. A structure counts as rearranged, and not as a site, if an atom of the slab has left its place, or if the adatom lies over 2 Å below where it would touch the slab from above (by covalent radii).", "doubts": ["Some of these results are doubtful; see the notes after them."], "energies_eV": {"barrier for hopping, in the easiest direction": {"r²SCAN+rVV10": 0.044, "rev-vdW-DF2": 0.042, "PBEsol": 0.091, "HSE06": 0.05}, "barrier for hopping, in any other direction": {"r²SCAN+rVV10": 0.234, "rev-vdW-DF2": 0.234, "PBEsol": 0.28, "HSE06": 0.202}, "adsorption energy": {"r²SCAN+rVV10": -2.13, "rev-vdW-DF2": -1.838, "PBEsol": -2.069, "HSE06+D3(BJ)": -2.013}}, "agreement_between_methods": ["The barrier for hopping spans 0.049 eV among these 4 methods, or 86% of their mean size.", "The adsorption energy spans 0.292 eV among these 4 methods, or 15% of their mean size.", "They agree on the sign of each energy that more than one of them gives."], "rates_per_second": {"about": "At 25, 100, 250 and 400 °C, for crossing one copy of that saddle from the site that its barrier counts from, by transition-state theory with no tunnelling or recrossing. Every method takes r²SCAN+rVV10's prefactors, which treat the adatom alone, on a held slab, as a quantum harmonic oscillator. The prefactors haven't been checked against measurements, and an error of 0.1 eV in a barrier changes a rate 49-fold at 25 °C and 5.6-fold at 400 °C.", "hopping, in the easiest direction": {"prefactor": "1.9e12, 1.9e12, 1.9e12, 1.9e12 (from vibrations of 1.9, 2.1 and 5.4 THz at the site, and 3.2 and 3.5 THz across the saddle)", "note": "The barrier is under 3 kT from 25 °C in r²SCAN+rVV10, rev-vdW-DF2 and HSE06, and from 100 °C in PBEsol. The motion is then no longer by separate hops, and the rate is only a scale.", "r²SCAN+rVV10": "3.4e11, 4.8e11, 7.1e11, 8.8e11", "rev-vdW-DF2": "3.7e11, 5.1e11, 7.4e11, 9.1e11", "PBEsol": "5.5e10, 1.1e11, 2.5e11, 3.9e11", "HSE06": "2.7e11, 4.0e11, 6.2e11, 7.9e11", "fastest_over_slowest": "6.7, 4.6, 3, 2.3"}, "hopping, in any other direction": {"prefactor": "1.4e12, 1.4e12, 1.4e12, 1.4e12 (from vibrations of 1.9, 2.1 and 5.4 THz at the site, and 3.2 and 4.9 THz across the saddle)", "r²SCAN+rVV10": "1.5e8, 9.4e8, 7.6e9, 2.4e10", "rev-vdW-DF2": "1.5e8, 9.4e8, 7.6e9, 2.4e10", "PBEsol": "2.5e7, 2.2e8, 2.7e9, 1.1e10", "HSE06": "5.2e8, 2.5e9, 1.5e10, 4.2e10", "fastest_over_slowest": "21, 11, 5.6, 3.8"}}, "routes_in_r²SCAN+rVV10": {"barrier for hopping, in the easiest direction": "The route runs along the dimer rows. On the corrected potential the route has 2 moves, of 4.0 and 4.0 Å, and advances by (5.7, 5.7) Å.", "barrier for hopping, in any other direction": "The route runs across the dimer rows. On the corrected potential the route has 2 moves, of 4.9 and 4.6 Å, and advances by (-5.7, 5.6) Å."}, "sites_and_saddles_in_r²SCAN+rVV10": {"lowest site": {"nearest_neighbours_A": "1 Ge at 2.88, 1 Ge at 3.02, 2 Ge at 3.28, 2 Ge at 3.34", "height_over_the_clean_slab's_outermost_atom_A": -0.06, "most_displaced_atom_of_the_slab": "Ge, by 0.13 Å", "adatom's_Bader_charge_e": 0.86, "adatom's_Hirshfeld_moment_muB": 0.0, "atoms_around_the_adatom_A": "Na 0.00 0.00 0.00; Ge 2.04 -2.04 0.01; Ge -2.06 2.06 -0.83; Ge 0.13 2.89 -1.55; Ge -2.89 -0.13 -1.55; Ge 2.93 -0.25 -1.57; Ge 0.25 -2.94 -1.57; Ge 1.52 1.31 -2.91; Ge -1.32 -1.52 -2.90"}, "saddle of the hop in the easiest direction": {"energy_over_the_lowest_site_eV": 0.044, "nearest_neighbours_A": "1 Ge at 3.04, 1 Ge at 3.05, 1 Ge at 3.25, 1 Ge at 3.40, 1 Ge at 3.49", "height_over_the_clean_slab's_outermost_atom_A": 0.48, "most_displaced_atom_of_the_slab": "Ge, by 0.09 Å", "adatom's_Bader_charge_e": 0.88, "adatom's_Hirshfeld_moment_muB": 0.0, "adatom's_rough_share_of_the_motion_along_the_path": 0.99, "atoms_around_the_adatom_A": "Na 0.00 0.00 0.00; Ge 1.67 -1.30 -2.18; Ge -1.48 1.53 -2.18; Ge -3.16 0.55 -0.54; Ge 3.34 -0.33 -0.53; Ge 0.09 0.11 -3.49; Ge 0.77 -3.41 -1.35; Ge -0.59 3.64 -1.35"}, "saddle of the hop in another direction": {"energy_over_the_lowest_site_eV": 0.234, "nearest_neighbours_A": "1 Ge at 2.88, 1 Ge at 3.07, 1 Ge at 3.11", "height_over_the_clean_slab's_outermost_atom_A": 1.38, "most_displaced_atom_of_the_slab": "Ge, by 0.15 Å", "adatom's_Bader_charge_e": 0.87, "adatom's_Hirshfeld_moment_muB": 0.0, "adatom's_rough_share_of_the_motion_along_the_path": 0.97, "atoms_around_the_adatom_A": "Na 0.00 0.00 0.00; Ge -2.22 -1.02 -1.52; Ge 0.46 2.04 -2.25; Ge -0.44 -0.07 -3.08; Ge -1.24 3.70 -1.39; Ge -3.88 0.68 -2.26"}, "other site 1": {"energy_over_the_lowest_site_eV": 0.074, "nearest_neighbours_A": "1 Ge at 2.91, 1 Ge at 2.92, 1 Ge at 3.26, 1 Ge at 3.33", "height_over_the_clean_slab's_outermost_atom_A": 1.48, "most_displaced_atom_of_the_slab": "Ge, by 0.11 Å", "adatom's_Bader_charge_e": 0.86, "adatom's_Hirshfeld_moment_muB": 0.0, "atoms_around_the_adatom_A": "Na 0.00 0.00 0.00; Ge -0.54 -2.38 -1.58; Ge 0.42 2.42 -1.58; Ge 2.11 0.71 -2.39; Ge -2.22 -0.67 -2.38; Ge 1.22 -1.42 -3.12; Ge -1.33 1.46 -3.12"}}, "clean_surface": {"band_edges_on_a_Γ_centred_2x2_mesh_from_the_vacuum_eV": {"r²SCAN+rVV10": [-4.95, -4.65], "HSE06+D3(BJ)": [-5.05, -4.41]}, "the_same_at_the_k_points_of_the_adatom's_runs,_which_can_miss_the_edges": {"r²SCAN+rVV10": [-5.0, -4.58], "HSE06+D3(BJ)": [-5.1, -4.34]}}, "free_atom": {"moment_muB": {"r²SCAN+rVV10": 1.0, "rev-vdW-DF2": 1.0, "PBEsol": 1.0, "HSE06+D3(BJ)": 1.0}}, "notes_on_the_results": {"doubts": ["At the lowest site the atom lies within the top layers, with six or more of their atoms around it, so it is no ordinary adatom.", "In r²SCAN+rVV10 the lowest site, saddle of the hop in the easiest direction, saddle of the hop in another direction and other site 1 have partly filled or nearly touching levels, so the energy and moment there may depend on the cell and the k-mesh, and no polaron was sought.", "In HSE06+D3(BJ) the lowest site, saddle of the hop in the easiest direction and saddle of the hop in another direction have partly filled or nearly touching levels, so the energy and moment there may depend on the cell and the k-mesh, and no polaron was sought."]}, "run_times": ["r²SCAN+rVV10 relaxation of a clean slab (72 atoms): 146 s on 16 vCPUs (AMD EPYC).", "search for sites and paths on the learned potential PET-MAD-S v1.6.0 (73 atoms): 207 s on 8 vCPUs (Intel Xeon).", "r²SCAN+rVV10 single points that steer the search in the DFT code, 19 runs (73 atoms): 10 to 22 s each on one H100.", "search for sites and paths on the learned potential PET-MAD-S v1.6.0, corrected to the DFT points so far, 8 runs (73 atoms): 248 to 932 s each on 8 vCPUs (AMD EPYC).", "r²SCAN+rVV10 points that settle a minimum, and its search for lower states, in the DFT code, 5 runs (73 atoms): 42 to 77 s each on one H100.", "r²SCAN+rVV10 points that settle a saddle, and its search for lower states, in the DFT code, 5 runs (73 atoms): 39 to 63 s each on one H100.", "r²SCAN+rVV10 single point of a clean slab, with the search for lower states, in the DFT code (72 atoms): 133 s on 16 vCPUs (AMD EPYC).", "r²SCAN+rVV10 states of a free atom in the DFT code (1 atoms): 128 s on 8 vCPUs (Intel Xeon).", "r²SCAN+rVV10 single point of a clean slab, for its band edges, in the DFT code (72 atoms): 8 s on one H100.", "r²SCAN+rVV10 single points for the adatom's vibrations in the DFT code, 3 runs (73 atoms): 18 to 20 s each on one H100.", "rev-vdW-DF2 relaxation of a clean slab, 2 runs (72 atoms): 37 to 147 s each on 16 vCPUs (AMD EPYC).", "rev-vdW-DF2 single point of a clean slab, with the search for lower states, in the DFT code (72 atoms): 95 s on 16 vCPUs (AMD EPYC).", "rev-vdW-DF2 states of a free atom in the DFT code (1 atoms): 24 s on 8 vCPUs (AMD EPYC).", "rev-vdW-DF2 points that settle a saddle, and its search for lower states, in the DFT code, 2 runs (73 atoms): 32 to 49 s each on one H100.", "rev-vdW-DF2 points that settle a minimum, and its search for lower states, in the DFT code, 2 runs (73 atoms): 26 to 32 s each on one H100.", "PBEsol relaxation of a clean slab, 2 runs (72 atoms): 24 to 127 s each on 16 vCPUs (AMD EPYC).", "PBEsol single point of a clean slab, with the search for lower states, in the DFT code (72 atoms): 81 s on 16 vCPUs (AMD EPYC).", "PBEsol states of a free atom in the DFT code (1 atoms): 26 s on 8 vCPUs (Intel Xeon).", "PBEsol points that settle a saddle, and its search for lower states, in the DFT code, 2 runs (73 atoms): 40 to 43 s each on one H100.", "PBEsol points that settle a minimum, and its search for lower states, in the DFT code, 2 runs (73 atoms): 30 s each on one H100.", "HSE06+D3(BJ) single point of a clean slab, with the search for lower states, in the DFT code (72 atoms): 41 s on one H200.", "HSE06+D3(BJ) states of a free atom in the DFT code (1 atoms): 64 s on 8 vCPUs (Intel Xeon).", "HSE06+D3(BJ) single point of a clean slab, for its band edges, in the DFT code (72 atoms): 12 s on one H200.", "HSE06+D3(BJ) single points, with the search for lower states, in the DFT code (73 atoms): 83 s on one H100."]}